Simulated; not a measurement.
{"title": "HF breaking the Si–O back bond of (*N)(*O)₂SiF, on amorphous Si₂N₂O with 1.7 NH₂, 3.4 OH and 3.4 NH per nm², at site 2", "sort": "cleavage of a back bond", "process": "chemical etching, by neutral molecules or atoms in a vacuum, with no ions, light or solvent", "equation": "(*N)(*O)₂SiF + HF(g) → (*N)(*O)SiF₂ + *OH", "notation": "A star marks an atom that is bound to the rest of the solid, a dot a dangling bond, and (g) one molecule or atom in the gas.", "surface": "amorphous Si₂N₂O with 1.7 NH₂, 3.4 OH and 3.4 NH per nm². On the reacting Si atom, F took the place of NH₂. The values are those of this slab's site 2 alone, and a glass's other sites can differ widely, even with the same formula.", "molecules": ["HF, hydrogen fluoride"], "series": [{"series": "A molecule breaks one of a surface atom's bonds (the proton's relay: none; the surface: amorphous Si₂N₂O with 1.7 NH₂, 3.4 OH and 3.4 NH per nm²; the site: 2; the bond: to *O (a back bond); the atom's end groups: F; the atom's bonds to the solid: 3)", "what_changes": "the etchant", "here": "HF"}, {"series": "A molecule breaks one of a surface atom's bonds (the etchant: HF; the surface: amorphous Si₂N₂O with 1.7 NH₂, 3.4 OH and 3.4 NH per nm²; the site: 2; the bond: to *O (a back bond); the atom's end groups: F; the atom's bonds to the solid: 3)", "what_changes": "the proton's relay", "here": "none"}, {"series": "A molecule breaks one of a surface atom's bonds (the etchant: HF; the proton's relay: none; the surface: amorphous Si₂N₂O with 1.7 NH₂, 3.4 OH and 3.4 NH per nm²; the site: 2; the atom's end groups: F; the atom's bonds to the solid: 3; the kind of bond: one to the solid)", "what_changes": "the bond", "here": "to *O (a back bond)"}, {"series": "A molecule breaks one of a surface atom's bonds (the etchant: HF; the proton's relay: none; the surface: amorphous Si₂N₂O with 1.7 NH₂, 3.4 OH and 3.4 NH per nm²; the site: 2; the bond: to *O (a back bond); the atom's bonds to the solid: 3)", "what_changes": "the atom's end groups", "here": "F"}, {"series": "A molecule breaks one of a surface atom's bonds (the etchant: HF; the proton's relay: none; the atom's end groups: F; the atom's bonds to the solid: 3; the kind of bond: one to the solid)", "what_changes": "the surface and its site, and where an atom has unlike bonds the one that breaks", "here": "amorphous Si₂N₂O with 1.7 NH₂, 3.4 OH and 3.4 NH per nm²; site 2; (*N)(*O)₂SiF; bond to *O (a back bond)"}, {"series": "A molecule breaks one of a surface atom's bonds (the etchant: HF; the proton's relay: none; the surface: amorphous Si₂N₂O with 1.7 NH₂, 3.4 OH and 3.4 NH per nm²; the site: 2; the atom's end groups at first: F; the kind of bond: one to the solid; the earlier steps' gas: HF)", "what_changes": "the number of earlier steps on that atom, and where an atom has unlike bonds the one that breaks", "here": "0, (*N)(*O)₂SiF, bond to *O (a back bond)"}], "method": {"slab": "The slab was cut from a glass that learned NEP potentials quenched from the melt, and that r²SCAN+rVV10 relaxed to zero stress. Its lower part is held, and the cut bonds there are capped with H. The learned PET-MAD-S 1.6 annealed both the glass and the slab's top, and r²SCAN+rVV10 then chose among several forms. For this record DFT relaxed all but the 43 held atoms of the slab's 113 (Si₃₅N₃₇H₂₂O₁₈F), in a periodic cell of 10.92 by 10.79 Å at 90° (1.18 nm²) that is 27.5 Å high. The cell's sides and the held atoms' places were set beforehand, with our DFT code, another plane-wave PAW code.", "dft": "Plane-wave PAW DFT in VASP 6.6.1, with a cutoff of 500 eV, the Γ point alone, Gaussian smearing of 0.01 eV and a dipole correction. Each gas is one molecule in a box, at the same cutoff. The PAW datasets are VASP's F_GW_new, H_GW, N_GW_new, O_GW_new and Si, whose projectors are applied in real space on slabs. Structures were converged on r²SCAN+rVV10's own forces, to 0.03 eV/Å unless a doubt says otherwise, by our optimiser, in which a learned potential only chooses the next point. Each energy is then a single point from a fresh start, with its total moment held at a whole number. Where a closed shell on a slab had orbitals that polarise easily, or a narrow gap, a start with opposed moments was tried too, and a triplet if that won, if the gap was narrow or, in r²SCAN+rVV10, if one atom had filled and empty levels close together. A molecule with a small gap was tried at other total moments. Other methods began from r²SCAN+rVV10's moments, and on a slab kept an open shell's total. The lowest state is given, and that search can miss a lower one. The values in HSE06-D3(BJ), rev-vdW-DF2 and RPBE are such single points on r²SCAN+rVV10's structures, and not those methods' own minima or saddles. RPBE has no dispersion term, so can put a state that dispersion binds, as it does a large adsorbed molecule, far too high. Short launches in RPBE start each run, seed its spins, and print the charges of r²SCAN+rVV10's orbitals, which they then hold still. Their energies and forces, of which VASP can warn, aren't used. HSE06's exact exchange is on VASP's coarser grid (PRECFOCK = Fast), which by an estimate puts about 1% of such cases off by 0.02 to 0.05 eV, or over 10% of a small value.", "search": "Paths were searched with the potential PET-MAD (PET-MAD-S 1.6, learned from r²SCAN without spin), with D3(BJ) added. From 2 choices of reacting atoms it relaxed 179 poses with the bonds half made, tried to climb from 26 of them to saddles, and drove the bonds from 16 other starts, and found 41 paths, repeats included. 5 of the lowest paths were then tried in DFT. The record gives one that runs downhill from the gas if there is one, and otherwise the lowest, preferring those without side reactions. Each saddle has a negative curvature in DFT, and was followed down on both sides. A lower path, or another reaction altogether, may exist. Any barrier between the gas and the path's start wasn't searched for in DFT. Beside those counts, a second search from 40 new starts, with another learned potential, offered DFT two further paths. The lowest product was also sought by a second search, from new starts. Adsorbed forms were then sought again, by 114 relaxations on PET-MAD, this time also keeping those in which a proton passes to a base. Some began on the nearby NH₂ groups, which was only tried for hydrogen halides. DFT relaxed none of the new forms.", "zero_point_terms": "They are harmonic, from the vibrations of 8 atoms at and around the reacting bonds, with all the others held. DFT's are from central differences of 0.03 Å, which soften the turning of an X–H, so that a free H₂'s or HF's reads up to about 200i cm⁻¹. "}, "known_errors": ["Where 17 saddles from the same search were set against experiments, mostly for small molecules on silicon and metals, r²SCAN+rVV10's energy from the gas was off by 0.38 eV on average (70% of their mean size), and too low in 16. Against seven measured activation energies of eliminations from silanes, halodisilanes and germanes in the gas, r²SCAN+rVV10 with zero-point terms was off by 0.18 eV on average (8%), and missed our mark on the changes between like reactions (0.28 eV off, or about 100% of their mean size). On those molecules ωB97M-V (7%) and CCSD(T) (5%) met our marks. The highest step of one atom's removal didn't predict the measured activation energies of eight whole etches of Si and SiO₂, and missed our mark. Three of those, all by halogens or their atoms, had a stage for which no path to a stable product was found, and the other five were off by 0.8 eV on average (about 80%). These checks, and any counts of repeated searches, are from calculations in our DFT code, another code. The quickest 26 of 28 steps that were searched afresh in both codes had the same sort of outcome, though in one a search found only a part of the path. Their r²SCAN+rVV10 barriers and other energies differed by a mean 0.018 eV (under 2%), and by at most 0.05 eV but for two reaction energies (0.13 and 0.28 eV), whose searches probably found different products. The other 2 weren't compared.", "In a random 44 steps with a whole barrier, a harder search from another seed moved that by a mean 0.04 eV (3%), and lowered no highest saddle by over 0.05 eV, but in two it found only a barrier 0.3 or 0.5 eV (5 or 48%) higher. Of eight with a partial or stray path, it lowered one by 1.05 eV (75% of those barriers' mean). Of 11 with no barrier, it gave a saddle in one. ", "Energies are electronic ones, extrapolated to no smearing, with no zero-point, thermal or entropy terms and no spin–orbit coupling. They hold for this slab and coverage, and the slab's size wasn't varied for this case.", "A lower adsorbed form may still lie nearby. "], "doubts": ["This is one patch of 1.2 nm² of one glass, whose sites differ from each other and from other patches'. Its top has tetrahedra that share an edge, which may be unusually reactive.", "Some of these results are doubtful; see the notes after them."], "reacting_bonds": {"mechanism_searched": "The reacting Si atom gains F, and the O atom from which it parts gains H.", "site_and_mechanism": "directly", "bonds_to_form": ["Si84–F114", "O74–H115"], "bonds_to_break": ["F114–H115", "Si84–O74"]}, "outcome": "One saddle was found on the path.", "values": [{"quantity": "barrier", "definition": "The energy of the saddle less that of the adsorbed complex. The path itself starts 0.43 eV above the latter, and no barrier between those two was calculated.", "eV": {"r²SCAN+rVV10": 1.1, "HSE06-D3(BJ)": 1.2, "rev-vdW-DF2": 1.09, "RPBE": 1.29}, "agreement": "The slab's 3 methods with dispersion span 0.11 eV, or 10% of r²SCAN+rVV10's value.", "zero_point_term_to_add_eV": {"r²SCAN+rVV10": -0.04}}, {"quantity": "saddle's energy from the gas", "definition": "The energy of the saddle less that of the reactants apart. It's negative where the saddle lies below the gas's level.", "eV": {"r²SCAN+rVV10": 0.27, "HSE06-D3(BJ)": 0.45, "rev-vdW-DF2": 0.31, "RPBE": 0.81}, "agreement": "The slab's 3 methods with dispersion agree on the sign, and span 0.18 eV, or 67% of r²SCAN+rVV10's value. RPBE, without dispersion, has the same sign as r²SCAN+rVV10.", "zero_point_term_to_add_eV": {"r²SCAN+rVV10": 0.03}}, {"quantity": "reverse barrier", "definition": "The energy of the saddle less that of the path's end.", "eV": {"r²SCAN+rVV10": 0.73, "HSE06-D3(BJ)": 0.76, "rev-vdW-DF2": 0.64, "RPBE": 0.79}, "agreement": "The slab's 3 methods with dispersion span 0.12 eV, or 16% of r²SCAN+rVV10's value.", "zero_point_term_to_add_eV": {"r²SCAN+rVV10": -0.07}}, {"quantity": "adsorption energy", "definition": "The energy of the adsorbed complex less that of the reactants apart. It's negative where the gas binds, before it reacts. Only places near the reacting sites were searched.", "eV": {"r²SCAN+rVV10": -0.83, "HSE06-D3(BJ)": -0.76, "rev-vdW-DF2": -0.78, "RPBE": -0.48}, "agreement": "The slab's 3 methods with dispersion agree on the sign, and span 0.07 eV, or 8% of r²SCAN+rVV10's value. RPBE, without dispersion, has the same sign as r²SCAN+rVV10.", "zero_point_term_to_add_eV": {"r²SCAN+rVV10": 0.07}}, {"quantity": "reaction energy", "definition": "The energy of the path's end less that of the reactants apart. It's negative where the step releases energy. The product is the minimum in which this path ends, and may not be the lowest.", "eV": {"r²SCAN+rVV10": -0.46, "HSE06-D3(BJ)": -0.31, "rev-vdW-DF2": -0.34, "RPBE": 0.02}, "agreement": "The slab's 3 methods with dispersion agree on the sign, and span 0.15 eV, or 33% of r²SCAN+rVV10's value.", "zero_point_term_to_add_eV": {"r²SCAN+rVV10": 0.1}}, {"quantity": "reaction energy to the lowest product found", "definition": "The same equation's energy, to the lowest product of a separate search over sites and conformers, which a learned potential proposed and DFT relaxed. No path to that product was calculated. This case's series take this value. Its route or site: directly. In it O74 is bonded to H115 and Si60; Si84 is bonded to F114, O78, F113 and N77; F114 is bonded to Si84; H115 is bonded to O74.", "eV": {"r²SCAN+rVV10": -0.51, "HSE06-D3(BJ)": -0.35, "rev-vdW-DF2": -0.39, "RPBE": -0.04}, "agreement": "The slab's 3 methods with dispersion agree on the sign, and span 0.16 eV, or 31% of r²SCAN+rVV10's value. RPBE, without dispersion, has the same sign as r²SCAN+rVV10."}], "rate_constants": {"about": "log₁₀ of rates in s⁻¹ over one saddle at one site, by harmonic transition-state theory. Each takes its method's energies, and r²SCAN+rVV10's quantum vibrations of the atoms that the zero-point terms cover, with those under 50 cm⁻¹ raised to that. The spread is that of the methods with dispersion. It isn't the whole error, since tunnelling, other paths, anharmonic motion and the other atoms' entropy are left out. None is given where a barrier is too low for the theory, or from a molecule that the method binds by under 3kT. They haven't been checked against measurements, and aren't rates of growth or etching.", "tables": [{"of": "From the gas over the saddle. It's for a free site and an ideal gas at 1 Torr, and holds while adsorbed molecules mostly desorb again. None is given where they would mostly fill the site.", "rates": [{"celsius": 250, "log10_per_second": {"r²SCAN+rVV10": -0.1, "HSE06-D3(BJ)": -1.8, "rev-vdW-DF2": -0.4, "RPBE": -5.3}, "spread_in_decades": 1.7}, {"celsius": 600, "log10_per_second": {"r²SCAN+rVV10": 1.0, "HSE06-D3(BJ)": 0.0, "rev-vdW-DF2": 0.8, "RPBE": -2.1}, "spread_in_decades": 1.0}]}, {"of": "From the adsorbed complex over the saddle. The molecule can desorb instead, so this doesn't rank gases by how readily they react.", "rates": [{"celsius": 25, "log10_per_second": {"r²SCAN+rVV10": -5.4, "HSE06-D3(BJ)": -7.1, "rev-vdW-DF2": -5.2, "RPBE": -8.6}, "spread_in_decades": 1.9}, {"celsius": 250, "log10_per_second": {"r²SCAN+rVV10": 2.4, "HSE06-D3(BJ)": 1.4, "rev-vdW-DF2": 2.5, "RPBE": 0.6}, "spread_in_decades": 1.1}, {"celsius": 600, "log10_per_second": {"r²SCAN+rVV10": 6.6, "HSE06-D3(BJ)": 6.0, "rev-vdW-DF2": 6.7, "RPBE": 5.5}, "spread_in_decades": 0.7}]}, {"of": "Backwards from the path's end over the saddle.", "rates": [{"celsius": 25, "log10_per_second": {"r²SCAN+rVV10": 1.4, "HSE06-D3(BJ)": 0.9, "rev-vdW-DF2": 2.8, "RPBE": 0.4}, "spread_in_decades": 1.9}, {"celsius": 250, "log10_per_second": {"r²SCAN+rVV10": 6.2, "HSE06-D3(BJ)": 5.9, "rev-vdW-DF2": 7.0, "RPBE": 5.7}, "spread_in_decades": 1.1}, {"celsius": 600, "log10_per_second": {"r²SCAN+rVV10": 8.8, "HSE06-D3(BJ)": 8.6, "rev-vdW-DF2": 9.3, "RPBE": 8.4}, "spread_in_decades": 0.7}]}]}, "states": {"about": "All of these are r²SCAN+rVV10's, unless a key names another method. An atom's number is its place in the cell, and a bonded neighbour is any atom within about 1.3 times the sum of the covalent radii, which at a saddle can be a mere contact. Energies count from the surface before the step, with any arriving gas far away. An imaginary wavenumber is from DFT's curvature along a direction that the optimiser's model gave, so its size is roughly a lower limit. Stiff vibrations are the harmonic ones above 1300 cm⁻¹, of the atoms around the reacting bonds alone. A slab's gap and edges are those of the whole thin slab at its k-points, surface states and underside included, so they aren't the material's own. Where a molecule has no bound empty level, its LUMO is a state of its box. The dipole is the whole cell's, and is positive where its positive end is on top. Bader's charges are from VASP's smooth valence density, in basins that critic2 found, and in tests lay up to 0.23 e from those of our DFT code (about 6% of Si's, and 10% of H's). ", "in_order": [{"state": "the surface before the step", "is": "a minimum", "lengths_Å": {"Si84–O74": 1.62}, "bonded_neighbours_Å": {"O74": "Si84 1.62, Si60 1.65", "Si84": "F113 1.59, O74 1.62, O78 1.62, N77 1.70"}, "bader_charges_e": {"O74": -1.63, "Si84": 3.23}, "gap_eV": {"r²SCAN+rVV10": 4.48, "HSE06-D3(BJ)": 5.27}, "band_edges_from_the_vacuum_eV": {"r²SCAN+rVV10": {"highest_filled": -6.01, "lowest_empty": -1.52}, "HSE06-D3(BJ)": {"highest_filled": -6.69, "lowest_empty": -1.42}}, "dipole_e_Å": -0.38, "angles_deg": {"Si84–O74–Si60": 125}}, {"state": "the arriving gas", "is": "a molecule of HF", "lengths_Å": {"F114–H115": 0.92}, "stiff_vibrations_per_cm": [4055], "bonded_neighbours_Å": {"F114": "H115 0.92", "H115": "F114 0.92"}, "bader_charges_e": {"F114": -0.77, "H115": 0.77}, "homo_lumo_gap_eV": {"r²SCAN+rVV10": 9.72, "HSE06-D3(BJ)": 10.73}}, {"state": "the adsorbed complex", "is": "a minimum off the path, the lowest that was found with the gas whole, which may lie at another site", "energy_eV": -0.83, "lengths_Å": {"F114–H115": 1.01, "H115–N106": 1.51, "F114–H110": 1.73}, "stiff_vibrations_per_cm": [2350], "bonded_neighbours_Å": {"N106": "H107 1.02, H108 1.02, Si76 1.74", "H110": "O109 0.97", "F114": "H115 1.01", "H115": "F114 1.01"}, "bader_charges_e": {"N106": -1.62, "H110": 0.71, "F114": -0.8, "H115": 0.71, "sum over the atoms from the gas": -0.1}, "gap_eV": {"r²SCAN+rVV10": 4.47, "HSE06-D3(BJ)": 5.27}, "dipole_e_Å": -0.44}, {"state": "the path's start", "is": "a minimum", "energy_eV": -0.39, "lengths_Å": {"Si84–F114": 2.8, "O74–H115": 1.55, "F114–H115": 0.96, "Si84–O74": 1.65}}, {"state": "the saddle", "is": "a saddle", "energy_eV": 0.27, "lengths_Å": {"Si84–F114": 2.12, "O74–H115": 1.05, "F114–H115": 1.4, "Si84–O74": 1.73}, "angles_deg": {"H115–F114–Si84": 70, "O74–Si84–F114": 69, "F114–H115–O74": 127, "Si84–O74–H115": 95}, "imaginary_wavenumber_per_cm": 397, "stiff_vibrations_per_cm": [2530], "bonded_neighbours_Å": {"O74": "H115 1.05, Si60 1.72, Si84 1.73", "Si84": "F113 1.58, F114 2.12, O78 1.62, O74 1.73, N77 1.74", "F114": "Si84 2.12", "H115": "O74 1.05"}, "bader_charges_e": {"O74": -1.59, "Si84": 3.23, "F114": -0.81, "H115": 0.72, "sum over the atoms from the gas": -0.09}, "gap_eV": {"r²SCAN+rVV10": 4.54, "HSE06-D3(BJ)": 5.32}, "dipole_e_Å": -0.6}, {"state": "the path's end", "is": "a minimum", "energy_eV": -0.46, "lengths_Å": {"Si84–F114": 1.59, "O74–H115": 0.97, "F114–H115": 2.41, "Si84–O74": 2.49}, "stiff_vibrations_per_cm": [3745], "bonded_neighbours_Å": {"O74": "H115 0.97, Si60 1.65", "Si84": "F114 1.59, F113 1.63, O78 1.62, N77 1.69", "F114": "Si84 1.59", "H115": "O74 0.97"}, "bader_charges_e": {"O74": -1.44, "Si84": 3.23, "F114": -0.85, "H115": 0.64, "sum over the atoms from the gas": -0.2}, "gap_eV": {"r²SCAN+rVV10": 4.47, "HSE06-D3(BJ)": 5.28}, "dipole_e_Å": -0.31}]}, "structures": {"about": "Positions in Å of the reacting groups and the atoms that hold them, with the vacuum along +z. The minima and saddles are r²SCAN+rVV10's. The slab is periodic in its plane, so two bonded atoms may be printed a cell apart.", "the path's start": "Si60 5.91 0.17 13.41; O74 6.56 1.06 14.67; N77 4.33 2.44 14.84; O78 6.72 3.77 14.91; Si84 5.94 2.43 15.34; F113 6.04 2.28 16.91; F114 8.61 1.71 15.78; H115 8.00 1.20 15.23", "the saddle": "Si60 5.85 0.13 13.37; O74 6.54 0.95 14.71; N77 4.43 2.38 14.84; O78 6.65 3.83 14.92; Si84 6.05 2.43 15.46; F113 5.84 2.34 17.03; F114 8.06 1.95 15.94; H115 7.53 0.99 15.07", "the path's end": "Si60 5.92 0.16 13.42; O74 6.72 0.91 14.67; N77 4.43 2.42 14.86; O78 6.93 3.72 15.04; Si84 5.75 2.91 15.79; F113 5.19 4.09 16.77; F114 6.26 1.92 16.92; H115 7.04 0.29 15.33"}, "notes_on_the_results": {"doubts": ["The path's start lies 0.43 eV above the adsorbed complex. No path up to it was converged, so a higher saddle may lie there."]}, "run_times": ["r²SCAN+rVV10 relaxation in VASP, with the learned potential PET-MAD choosing the steps (113 atoms): 473 s on 16 vCPUs (AMD EPYC).", "r²SCAN+rVV10 single point in VASP, after a rough start in RPBE, 13 runs (113 to 115 atoms): 186 to 973 s each on 32 vCPUs (AMD EPYC, Intel Xeon).", "search for the lowest product with the learned potential PET-MAD and D3(BJ) (115 atoms): 466 s on 16 vCPUs (AMD EPYC).", "search for the step's paths with the learned potential PET-MAD and D3(BJ) (115 atoms): 2,428 s on 16 vCPUs (AMD EPYC).", "starts for a second search with the learned potential PET-MAD and D3(BJ) (115 atoms): 410 s on 8 vCPUs (AMD EPYC).", "searches for saddles and their ends with a learned potential, and not DFT (115 atoms): 27 s on one shared H100.", "single points on a second search's paths with the learned potential PET-MAD and D3(BJ) (115 atoms): 110 s on 4 vCPUs (AMD EPYC).", "r²SCAN+rVV10 relaxation in VASP, with the learned potential PET-MAD choosing the steps, 9 runs (113 to 115 atoms): 201 to 608 s each on 32 vCPUs (AMD EPYC, Intel Xeon).", "r²SCAN+rVV10 relaxation of a molecule in VASP, with the learned potential PET-MAD choosing the steps (2 atoms): 112 s on 8 vCPUs (AMD EPYC).", "r²SCAN+rVV10 single point of a molecule in VASP, after a rough start in RPBE (2 atoms): 94 s on 8 vCPUs (AMD EPYC).", "r²SCAN+rVV10 search for saddles and their ends in VASP, with the learned potential PET-MAD choosing the steps (115 atoms): 3,385 s on 32 vCPUs (AMD EPYC).", "first guesses at the step's saddles with the learned potential PET-MAD and D3(BJ) (115 atoms): 449 s on 16 vCPUs (AMD EPYC).", "relaxations with a learned potential, and not DFT (115 atoms): 57 s on one shared H100.", "checks of the proposed structures with the learned potential PET-MAD and D3(BJ) (115 atoms): 29 s on 8 vCPUs (AMD EPYC).", "rev-vdW-DF2 single point in VASP, after a rough start in RPBE, 5 runs (113 to 115 atoms): 111 to 207 s each on 16 vCPUs (AMD EPYC).", "RPBE single point in VASP, after a rough start in RPBE, 5 runs (113 to 115 atoms): 100 to 389 s each on 16 vCPUs (AMD EPYC, Intel Xeon).", "HSE06-D3(BJ) single point in VASP, after a rough start in RPBE, 5 runs (113 to 115 atoms): 264 to 337 s each on 32 vCPUs (AMD EPYC, Intel Xeon).", "rev-vdW-DF2 single point of a molecule in VASP, after a rough start in RPBE (2 atoms): 34 s on 8 vCPUs (AMD EPYC).", "RPBE single point of a molecule in VASP, after a rough start in RPBE (2 atoms): 20 s on 8 vCPUs (AMD EPYC).", "HSE06-D3(BJ) single point of a molecule in VASP, after a rough start in RPBE (2 atoms): 30 s on 8 vCPUs (AMD EPYC).", "r²SCAN+rVV10 force constants by finite differences in VASP, 4 runs (113 to 115 atoms): 2,068 to 3,017 s each on 32 vCPUs (AMD EPYC).", "r²SCAN+rVV10 force constants by finite differences in VASP (2 atoms): 263 s on 8 vCPUs (AMD EPYC).", "search for adsorbed complexes with the learned potential PET-MAD and D3(BJ) (115 atoms): 789 s on 16 vCPUs (AMD EPYC)."]}